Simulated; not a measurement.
{"material": "amorphous SiO₂/largely crystalline HfO₂ with an oxide layer of 75% Sn and 25% Nb", "family": "dipole layers between amorphous silica and largely crystalline hafnia", "design": {"dopant": "Sn", "codopant": "Nb", "share": 25}, "added_cations_1e14_per_cm2": {"Nb": 1.81, "Sn": 5.44}, "method": "Learned potentials made this structure. NEP89 quenched the two films, and PET-MAD relaxed them, and then, with every mass set to 25 u, melted the middle of the stack at 5000 K, held it at 3200 K for 4.5 ps, cooled it to 1400 K in 9 ps and then to 100 K, and relaxed it. r²SCAN at 500 eV (PAW, Γ point, dipole correction) then relaxed it for up to 12 steps, towards 0.12 eV/Å. Atoms tagged 0 stayed where the potentials put them, and those tagged 2 moved as one body. The undoped stacks' and crystalline oxides' values were calculated beforehand in the DFT code, with the same PAW files. A threshold shift is the vacuum step of a blank, which is the same stack with a layer of HfO₂, less this stack's.", "check_against_measurements": "This method missed its check: for six elements, differences between mean shifts were 0.32 V off, where 0.25 was allowed and predicting no change gives 0.44. That supports a large change's direction, and not its size. The other quantities are unchecked. No measured shift was compared for Nb. No measured shift was compared for Sn.", "limits": "There is no silicon channel, gate metal or fixed charge, and the layer was put at the interface by hand. The potentials have no explicit long-range electrostatics. PET-MAD's energies favour large dipoles more than r²SCAN's do, so it probably exaggerates differences between layers. The slab's free faces can set its gap. The melt's height is fixed by an assumed volume for each oxide, which the added thickness mostly repeats.", "note": "This is one small glass. Its step scatters from glass to glass by 0.6 to 1.2 V, depending on the layer, so only the mean of many is a prediction. A state's shares are as the DFT code divides it among the atoms, and another division would give other shares.", "zero_of_the_shifts": "The blank only adds HfO₂ to HfO₂, which should shift nothing, yet its vacuum step lies 0.26 ± 0.05 V from that of the stack with no layer, for an unknown cause. So the zero of these shifts is unsure by about that much, and those from the blank were mostly more negative than the measured ones. This layer's mean shift is negative from the blank and positive from the stack with no layer, so the calculation doesn't show which way it moves a threshold.", "threshold_shift_of_all_cells_V": {"mean": -0.129, "standard_error": 0.076, "cells": 112, "mean_from_the_stack_with_no_layer": 0.129}, "r2SCAN": {"vacuum_step_hafnia_less_silica_eV": -1.592, "slab_gap_eV": 2.702, "highest_filled_state_shares": {"O": 0.95, "Si": 0.0, "Hf": 0.03, "Sn": 0.01, "Nb": 0.01}, "lowest_empty_state_shares": {"O": 0.58, "Si": 0.02, "Hf": 0.03, "Sn": 0.37, "Nb": 0.0}, "threshold_shift_V": -0.332, "largest_force_left_eV_per_angstrom": 1.021, "dopants": {"Nb": {"effective_coordination_number": 5.29, "oxygen_bond_angstrom": 1.954, "share_of_its_oxygens_on_Si": 0.0, "share_of_its_oxygens_on_Hf": 0.75}, "Sn": {"effective_coordination_number": 4.7, "oxygen_bond_angstrom": 2.022, "share_of_its_oxygens_on_Si": 0.41, "share_of_its_oxygens_on_Hf": 0.36}}, "Si_O_Si_bridges": 43, "oxygens_on_one_Si": 10, "O_O_bonds": 0}, "structure_from_the_learned_potentials": {"cell_angstrom": [10.5, 10.5, 29.0], "elements": "O O O O O Si O Si O O O O Si O Si O Si O Si O O O O Si O Si Si Si O Si O O O Si O Si Si O Si Si O O Si O O Si O Si O O O O O O O Si Si O O O O Si O O O O O O Si O O Si O O O O Hf O Hf Hf Hf Hf O O O O O O O Hf O O O O O O Hf O Hf Hf O O O O O O Hf O O O O Hf O Hf O O O Hf O Hf O O O O Hf O O O O O Hf Hf Hf O O Hf Hf O O Hf O Hf Hf Hf Sn Sn Sn O Sn O O Nb Nb O O O O O O O O O Sn O O O O Sn O", "tags": "1110100010101001100111111110100100011111110100100011001110100000010000101121112222212122212111212212111121221121212122222211221222121111121121121111111111111111111111111", "positions_angstrom": [[4.034, 1.992, 10.007], [2.742, 7.874, 9.863], [3.161, 6.245, 11.76], [7.817, 4.798, 7.829], [9.294, 1.412, 13.667], [1.522, 1.25, 6.079], [5.402, 3.393, 7.572], [4.64, 0.647, 6.21], [10.088, 10.494, 11.71], [2.52, 8.545, 5.258], [4.034, 4.762, 9.61], [1.077, 5.396, 6.559], [4.342, 0.58, 9.259], [9.558, 6.74, 7.79], [8.636, 4.002, 6.673], [9.544, 0.904, 9.103], [3.176, 7.848, 11.443], [3.071, 0.876, 5.964], [10.462, 2.067, 8.432], [4.64, 8.299, 11.937], [3.595, 7.499, 14.481], [7.731, 6.772, 9.711], [7.02, 8.613, 11.465], [8.887, 2.182, 15.036], [3.72, 10.346, 14.042], [2.376, 10.308, 13.05], [6.473, 10.124, 11.37], [1.106, 8.886, 5.976], [9.934, 3.412, 15.087], [4.436, 5.568, 5.577], [0.708, 10.421, 5.516], [0.572, 2.849, 9.696], [4.964, 9.688, 5.576], [10.241, 6.297, 6.371], [1.336, 2.779, 5.473], [9.945, 10.458, 13.327], [2.917, 4.998, 10.769], [7.698, 0.567, 10.887], [3.619, 2.199, 11.581], [9.145, 0.008, 10.379], [1.445, 5.225, 10.161], [9.428, 4.899, 9.794], [2.011, 4.146, 6.105], [9.094, 8.943, 9.959], [1.316, 8.785, 7.602], [4.153, 4.334, 8.057], [2.617, 0.971, 11.939], [5.995, 3.208, 6.048], [0.04, 7.7, 5.593], [4.352, 5.691, 7.198], [8.912, 1.097, 16.273], [9.121, 0.286, 20.174], [7.597, 3.036, 5.942], [9.241, 5.176, 5.704], [2.958, 10.272, 9.063], [0.208, 4.23, 10.45], [8.27, 7.822, 10.832], [9.753, 3.099, 7.414], [9.054, 7.185, 12.083], [5.626, 4.54, 5.183], [3.855, 8.33, 7.497], [4.02, 8.399, 5.868], [4.667, 7.1, 5.132], [5.421, 1.825, 5.444], [1.115, 1.322, 7.624], [5.316, 10.29, 10.266], [2.792, 3.655, 7.458], [5.012, 0.698, 7.794], [2.661, 8.774, 8.52], [3.067, 4.83, 5.063], [2.833, 3.628, 11.658], [8.626, 5.834, 8.759], [1.86, 2.642, 16.95], [5.887, 5.521, 20.203], [2.265, 1.99, 23.935], [2.182, 3.149, 19.825], [3.959, 9.363, 19.732], [5.807, 0.282, 20.28], [7.515, 8.388, 23.508], [2.263, 5.801, 22.413], [0.515, 8.389, 23.511], [0.515, 3.137, 23.51], [7.515, 6.915, 22.12], [10.132, 8.951, 18.134], [0.514, 9.639, 21.926], [2.022, 4.924, 14.28], [0.515, 1.666, 22.121], [5.766, 7.243, 23.934], [0.515, 4.389, 21.928], [5.793, 6.671, 18.396], [9.263, 9.682, 23.882], [5.837, 8.266, 20.047], [0.393, 5.992, 18.367], [0.376, 7.018, 14.252], [9.264, 1.99, 23.934], [7.419, 0.154, 18.229], [4.015, 8.388, 23.512], [7.514, 1.665, 22.12], [7.605, 9.51, 16.174], [5.764, 5.801, 22.412], [4.908, 3.324, 15.219], [2.085, 8.373, 19.614], [8.839, 7.672, 16.095], [0.569, 0.848, 18.474], [2.264, 7.241, 23.937], [7.184, 8.299, 17.864], [5.764, 0.552, 22.41], [9.264, 7.241, 23.936], [2.274, 5.644, 20.258], [7.432, 2.756, 18.206], [4.012, 4.387, 21.929], [9.223, 7.188, 18.051], [7.514, 9.638, 21.925], [2.457, 6.762, 18.313], [4.013, 9.638, 21.927], [8.974, 9.393, 14.104], [2.262, 9.683, 23.885], [2.264, 0.552, 22.411], [0.515, 6.916, 22.121], [9.265, 0.553, 22.409], [5.764, 1.992, 23.935], [5.764, 4.433, 23.887], [7.72, 5.706, 18.355], [8.742, 8.079, 19.975], [7.514, 3.137, 23.511], [4.015, 1.665, 22.122], [9.601, 3.128, 19.361], [4.014, 6.914, 22.124], [7.512, 4.388, 21.927], [2.262, 4.432, 23.887], [5.789, 1.61, 18.713], [9.265, 5.802, 22.412], [7.628, 4.248, 19.753], [5.777, 5.82, 16.532], [7.34, 2.769, 14.814], [9.113, 1.441, 18.369], [4.083, 4.138, 19.856], [9.264, 4.431, 23.884], [2.318, 0.297, 20.271], [2.468, 1.655, 18.523], [5.765, 9.683, 23.884], [0.518, 9.701, 19.732], [0.518, 4.533, 19.835], [4.015, 3.137, 23.512], [5.464, 1.493, 14.232], [6.585, 4.625, 15.297], [8.891, 7.279, 14.08], [4.164, 7.981, 18.212], [5.015, 8.751, 13.823], [5.841, 3.0, 20.167], [0.978, 10.422, 13.867], [1.998, 6.808, 15.138], [7.397, 9.307, 19.784], [4.92, 2.318, 12.537], [1.734, 7.788, 16.67], [10.39, 3.938, 12.012], [9.266, 5.42, 20.397], [2.206, 8.86, 12.285], [2.316, 2.367, 14.237], [7.784, 5.592, 14.122], [6.13, 0.369, 15.702], [6.6, 8.316, 14.876], [0.821, 3.478, 13.621], [4.238, 2.824, 18.228], [6.091, 10.431, 12.944], [2.576, 5.487, 16.555], [4.073, 0.313, 18.339], [2.944, 3.675, 15.708], [4.083, 5.523, 18.494]]}, "structure_after_r2SCAN": {"cell_angstrom": [10.5, 10.5, 29.0], "elements": "O O O O O Si O Si O O O O Si O Si O Si O Si O O O O Si O Si Si Si O Si O O O Si O Si Si O Si Si O O Si O O Si O Si O O O O O O O Si Si O O O O Si O O O O O O Si O O Si O O O O Hf O Hf Hf Hf Hf O O O O O O O Hf O O O O O O Hf O Hf Hf O O O O O O Hf O O O O Hf O Hf O O O Hf O Hf O O O O Hf O O O O O Hf Hf Hf O O Hf Hf O O Hf O Hf Hf Hf Sn Sn Sn O Sn O O Nb Nb O O O O O O O O O Sn O O O O Sn O", "tags": "1110100010101001100111111110100100011111110100100011001110100000010000101121112222212122212111212212111121221121212122222211221222121111121121121111111111111111111111111", "positions_angstrom": [[3.876, 2.044, 9.893], [2.726, 7.806, 9.802], [3.127, 6.282, 11.756], [7.817, 4.798, 7.829], [9.473, 1.466, 13.414], [1.522, 1.25, 6.079], [5.402, 3.393, 7.572], [4.64, 0.647, 6.21], [10.16, 10.397, 11.554], [2.52, 8.545, 5.258], [4.001, 4.786, 9.605], [1.077, 5.396, 6.559], [4.309, 0.623, 9.235], [9.558, 6.74, 7.79], [8.636, 4.002, 6.673], [9.495, 0.928, 9.024], [3.201, 7.865, 11.361], [3.071, 0.876, 5.964], [10.462, 2.067, 8.432], [4.68, 8.313, 11.789], [3.595, 7.59, 14.201], [7.638, 6.801, 9.585], [7.018, 8.718, 11.39], [8.739, 2.141, 14.703], [3.742, 10.389, 13.911], [2.386, 10.347, 12.959], [6.505, 10.248, 11.343], [1.106, 8.886, 5.976], [9.697, 3.392, 15.04], [4.436, 5.568, 5.577], [0.708, 10.421, 5.516], [0.536, 2.847, 9.715], [4.964, 9.688, 5.576], [10.241, 6.297, 6.371], [1.336, 2.779, 5.473], [10.003, 10.426, 13.167], [2.884, 5.034, 10.763], [7.757, 0.653, 10.891], [3.558, 2.26, 11.474], [9.134, 0.024, 10.288], [1.405, 5.228, 10.17], [9.398, 4.927, 9.836], [2.011, 4.146, 6.105], [8.974, 9.004, 9.769], [1.316, 8.785, 7.602], [4.153, 4.334, 8.057], [2.487, 1.14, 11.982], [5.995, 3.208, 6.048], [0.04, 7.7, 5.593], [4.352, 5.691, 7.198], [8.785, 0.947, 15.813], [9.059, 0.278, 19.634], [7.597, 3.036, 5.942], [9.241, 5.176, 5.704], [2.962, 10.246, 9.111], [0.174, 4.226, 10.485], [8.18, 7.885, 10.653], [9.753, 3.099, 7.414], [9.031, 7.185, 11.811], [5.626, 4.54, 5.183], [3.855, 8.33, 7.497], [4.02, 8.399, 5.868], [4.667, 7.1, 5.132], [5.421, 1.825, 5.444], [1.115, 1.322, 7.624], [5.321, 10.46, 10.29], [2.792, 3.655, 7.458], [5.012, 0.698, 7.794], [2.661, 8.774, 8.52], [3.067, 4.83, 5.063], [2.825, 3.69, 11.686], [8.626, 5.834, 8.759], [1.442, 3.424, 17.289], [5.888, 5.424, 19.652], [2.207, 1.931, 23.325], [2.292, 2.93, 19.634], [3.864, 9.352, 19.194], [5.721, 0.196, 19.593], [7.457, 8.329, 22.898], [2.206, 5.742, 21.803], [0.457, 8.33, 22.901], [0.457, 3.078, 22.9], [7.457, 6.856, 21.51], [9.634, 9.106, 17.374], [0.456, 9.58, 21.316], [1.826, 4.844, 14.243], [0.458, 1.607, 21.511], [5.708, 7.184, 23.324], [0.457, 4.33, 21.318], [5.723, 6.597, 17.895], [9.205, 9.623, 23.272], [5.817, 8.196, 19.617], [0.388, 5.972, 17.781], [0.386, 7.036, 13.757], [9.206, 1.931, 23.324], [7.367, 0.039, 17.76], [3.958, 8.329, 22.902], [7.456, 1.606, 21.51], [7.953, 9.349, 15.932], [5.706, 5.742, 21.802], [4.785, 3.452, 14.859], [1.919, 8.37, 19.01], [8.834, 7.399, 15.745], [0.481, 0.753, 17.842], [2.206, 7.182, 23.327], [7.19, 8.132, 17.544], [5.706, 0.493, 21.8], [9.207, 7.182, 23.326], [2.147, 5.562, 19.66], [7.392, 2.654, 17.548], [3.955, 4.328, 21.319], [9.142, 6.962, 17.757], [7.456, 9.58, 21.315], [2.396, 6.734, 17.846], [3.955, 9.579, 21.317], [9.016, 9.378, 13.932], [2.204, 9.624, 23.275], [2.206, 0.494, 21.801], [0.457, 6.857, 21.511], [9.207, 0.494, 21.799], [5.706, 1.933, 23.325], [5.706, 4.374, 23.277], [7.637, 5.536, 17.724], [8.988, 8.16, 19.538], [7.456, 3.078, 22.901], [3.957, 1.606, 21.512], [9.455, 3.019, 18.971], [3.956, 6.855, 21.514], [7.454, 4.329, 21.317], [2.204, 4.373, 23.278], [5.69, 1.401, 17.831], [9.207, 5.743, 21.802], [7.572, 4.118, 19.153], [5.668, 5.93, 16.009], [7.222, 2.69, 14.372], [9.019, 1.391, 17.873], [4.068, 3.994, 19.322], [9.206, 4.372, 23.274], [2.173, 0.224, 19.701], [2.273, 1.618, 18.162], [5.707, 9.624, 23.274], [0.277, 9.543, 19.08], [0.544, 4.358, 19.103], [3.957, 3.078, 22.902], [5.34, 1.552, 14.112], [6.501, 4.603, 14.917], [8.909, 7.152, 13.766], [4.127, 7.948, 17.771], [5.066, 8.785, 13.672], [5.733, 2.882, 19.359], [1.0, 10.369, 13.79], [1.968, 6.838, 14.728], [7.354, 9.209, 19.288], [4.91, 2.264, 12.333], [1.591, 7.81, 16.227], [10.381, 3.883, 12.039], [9.255, 5.43, 19.673], [2.254, 8.962, 12.112], [2.127, 2.265, 14.678], [7.71, 5.522, 13.722], [5.985, 0.575, 15.714], [6.637, 8.379, 14.726], [0.712, 3.331, 13.701], [3.987, 2.768, 17.421], [6.137, 10.498, 12.923], [2.818, 5.699, 16.125], [3.858, 0.299, 17.812], [2.892, 3.768, 15.821], [4.031, 5.449, 18.071]]}, "run_times": ["melt and quench of 2 cells with the learned potential PET-MAD, 64 runs (169 atoms): 3,264 to 5,570 s each on 4 vCPUs (AMD EPYC, Intel Xeon).", "r²SCAN relaxation, 126 runs (169 atoms): 157 to 1,310 s each on 16 vCPUs (AMD EPYC, Intel Xeon).", "HSE06 single point, 3 runs (169 atoms): 434 to 859 s each on 16 vCPUs (AMD EPYC, Intel Xeon)."]}